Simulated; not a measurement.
{"material": "amorphous Sb₂₄Ge₂₃In₁₅Te₃₈", "nominal_atomic_percent": {"Ge": 23.0, "In": 15.0, "Sb": 24.0, "Te": 38.0}, "how_its_cells_were_made": "A learned potential (a NEP) cooled 6 melts of about 100 atoms (starting temperature 1200 K) at 0.7 K/ps, under 0.3 GPa, and another, PET-MAD, annealed them. VASP, in r²SCAN+rVV10 without spin, then relaxed each glass's atoms and volume at 0 K. The melts were cooled under a load, which was chosen to bring six trial glasses near their measured densities. So fast a quench leaves more disorder than a real glass has, and the composition may really crystallise or unmix.", "cell": "Number 5 of 6. One cell's values scatter about the glass's.", "atoms_in_the_cell": {"Ge": 22, "In": 15, "Sb": 23, "Te": 37}, "structure": {"method": "A learned potential's quench, last relaxed in r²SCAN+rVV10 by our DFT code.", "cubic_cell_side_angstrom": 14.487, "positions_angstrom": {"Ge": [[8.91, 12.56, 0.77], [2.59, 5.8, 2.64], [2.96, 5.27, 13.17], [1.33, 5.83, 0.48], [4.53, 4.81, 9.68], [13.35, 11.44, 14.12], [12.81, 0.15, 11.56], [3.0, 13.25, 7.76], [12.84, 10.75, 8.08], [6.7, 12.9, 4.16], [11.06, 12.82, 11.3], [1.92, 10.99, 10.89], [9.05, 13.01, 12.76], [14.26, 0.93, 4.99], [5.55, 11.43, 5.89], [0.74, 0.3, 10.67], [7.1, 12.42, 9.4], [4.73, 7.06, 2.03], [3.25, 8.85, 0.91], [13.29, 6.61, 5.02], [2.7, 3.29, 2.99], [2.72, 13.13, 0.71]], "In": [[2.57, 2.83, 6.96], [7.13, 2.78, 7.79], [5.29, 5.93, 6.06], [10.15, 2.04, 14.13], [13.81, 4.21, 12.07], [3.54, 0.56, 11.65], [0.32, 14.3, 1.72], [8.29, 9.41, 3.61], [11.25, 12.8, 3.98], [5.84, 0.78, 2.2], [7.02, 8.49, 0.5], [4.17, 9.27, 8.62], [12.31, 7.12, 9.13], [1.66, 8.3, 10.26], [0.04, 11.42, 2.5]], "Sb": [[9.5, 1.41, 9.02], [1.38, 7.44, 4.51], [12.45, 4.87, 3.16], [9.8, 3.92, 4.02], [4.01, 7.17, 11.57], [8.84, 4.87, 14.44], [14.08, 8.57, 2.47], [8.43, 6.06, 2.55], [11.13, 6.34, 13.46], [0.8, 8.37, 14.43], [4.11, 1.52, 4.65], [9.94, 4.89, 6.79], [9.98, 9.02, 13.07], [4.41, 3.06, 13.57], [1.57, 2.23, 0.76], [8.37, 7.87, 10.95], [13.13, 0.14, 7.27], [12.24, 10.42, 11.67], [13.87, 4.03, 0.43], [6.81, 6.34, 12.95], [11.44, 8.6, 4.59], [11.08, 7.17, 2.08], [9.28, 7.61, 6.19]], "Te": [[6.51, 3.54, 5.06], [0.46, 12.49, 9.21], [12.53, 14.1, 14.15], [3.11, 11.05, 2.39], [13.79, 7.12, 11.5], [0.2, 2.09, 8.67], [4.16, 12.21, 10.1], [5.71, 3.6, 1.51], [0.12, 8.71, 7.81], [5.02, 13.93, 14.23], [12.76, 5.09, 7.18], [5.21, 8.26, 4.45], [10.95, 11.15, 1.67], [6.92, 10.16, 7.86], [12.36, 0.86, 3.17], [3.0, 10.91, 6.34], [9.86, 13.01, 8.9], [11.65, 2.51, 11.23], [8.76, 0.37, 2.05], [6.42, 3.85, 11.59], [0.6, 3.38, 4.81], [5.7, 14.08, 6.7], [6.86, 5.75, 8.43], [1.92, 14.02, 4.42], [6.73, 11.26, 1.63], [10.07, 5.58, 10.7], [1.94, 3.94, 11.11], [4.53, 9.54, 13.17], [7.54, 11.13, 11.74], [1.29, 12.43, 13.0], [13.45, 11.73, 5.45], [2.74, 5.69, 7.29], [7.99, 0.81, 12.25], [10.42, 9.08, 8.39], [10.77, 1.45, 6.43], [4.57, 2.09, 8.93], [8.93, 11.98, 5.36]]}}, "density": {"method": "The volume that VASP's r²SCAN+rVV10 gave after the learned potential's quench.", "known_error": "It was about 4% under the measured density in 32 chalcogenide glasses and films.", "g_per_cm3": 5.92}, "thermal_conductivity": {"method": "Calculated by the harmonic theory of Allen and Feldman, in r²SCAN+rVV10 without spin, by our plane-wave PAW DFT code. That relaxed the cell's atoms again at its volume, to 0.003 eV/Å, and found its force constants by perturbation theory, at 300 eV and Γ. They were interpolated to 4×4×4 wavevectors. The long-ranged forces of the Born charges are left out in this cell, and the levels there are smeared by 0.05 eV. A mode's diffusivity sums its couplings to the others by the heat flux, and we gave that sum's delta function a Gaussian's standard deviation of 0.31 meV, which is four spacings of the lower half of the modes. The modes have Bose–Einstein statistics, and the structure is frozen at every temperature. Anharmonicity, the long free paths of sound waves, any electrons' heat and a film's interfaces are left out.", "known_error": "It usually reads low, and it failed its check on changes. For about 35 chalcogenide glasses and films at room temperature, it gave a median of about 0.75 of the measured value, and 0.6 to 1.15 for eight in ten. Most bulk selenides read about 0.7, as did Ge₂Sb₂Te₅, the best-measured film, while one laboratory's films and two Te-rich glasses mostly read high. It followed the changes among bulk Ge–Ga–Se glasses, but among like tellurides it did worse than assuming none. Other temperatures are unchecked, and many such glasses soften or crystallise below 600 K.", "at_300_k_w_per_m_k": 0.17, "along_x_y_and_z_at_300_k_w_per_m_k": [0.178, 0.152, 0.181], "by_temperature_w_per_m_k": {"100 K": 0.159, "150 K": 0.166, "200 K": 0.168, "250 K": 0.17, "300 K": 0.17, "400 K": 0.171, "500 K": 0.171, "600 K": 0.171}, "notes_on_the_results": {"cautions": ["Its response to a field was very uneven, or off by over 10% by the program's estimate, so it was run again without the field."]}}, "run_times": ["r²SCAN+rVV10 relaxation, perturbation theory with a field and Allen–Feldman sums in our DFT code (97 atoms): 1,277 s on 16 vCPUs (AMD EPYC).", "r²SCAN+rVV10 relaxation, perturbation theory and Allen–Feldman sums in our DFT code (97 atoms): 952 s on 16 vCPUs (AMD EPYC)."]}